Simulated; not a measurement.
{"formula": "Ca3SbBr3", "space_group": "Pm-3m", "property": "refractive index and optical absorption", "method": {"name": "r²SCAN+rVV10 by independent particles, moved to HSE06's gap, without excitons, local fields, phonons or spin–orbit coupling", "program": "dft", "known_error": "In our tests on 54 crystals with direct gaps over 1.2 eV, it missed the refractive index measured below the gap by 3% on average, while Abbe numbers were about a quarter too high, and absorption near the edge was often only half the measured."}, "notes": ["The onsets share the error of HSE06's gap. In our tests on 150 semiconductors to which it gave 1 to 4 eV, HSE06 missed the measured gap by 0.3 eV on average, and was up to about 1 eV too narrow in ionic ones.", "The remaining notes are on the crystal's structure and ground state.", "The gap in r²SCAN+rVV10 is typically 20 to 30% too narrow, by our tests.", "With spin–orbit coupling a gap in r²SCAN+rVV10 is usually too narrow, so it needn't be nearer the real one than the gap without."], "caution": "Some of these results are doubtful; see the notes after them.", "structure": {"cell": {"a": 6.065}, "sites": [["Ca", "3c", 0, 0.5, 0.5], ["Sb", "1b", 0.5, 0.5, 0.5], ["Br", "3d", 0.5, 0, 0]], "relaxed_in": "r²SCAN+rVV10", "starting_structure": "a calculated one, made by putting other elements into a structure from the Materials Project or the Crystallography Open Database and relaxing it with the learned potential PET-OMat"}, "values": {"refractive_index_at_long_wavelengths": 2.15, "electronic_permittivity": 4.62, "refractive_index_at_589_nm": 2.35, "abbe_number": null, "onset_of_direct_absorption_at_1_per_μm_eV": 2.46, "onset_above_band_gap_eV": 0.0, "onset_of_direct_absorption_at_10_per_μm_eV": 2.86, "direct_absorption_at_589_nm_per_μm": 0, "efficiency_of_an_ideal_solar_cell_0.5_μm_thick_by_direct_absorption_percent": 13.2}, "ground_state": {"method": "r²SCAN+rVV10", "program": "dft", "energy_above_hull_meV_per_atom": 0, "magnetic_order": "none"}, "notes_on_the_results": {"notes": ["Every transition is moved up by 0.51 eV, which makes the least direct gap 2.45 eV, as in HSE06. That is also its band gap.", "The transition across r²SCAN+rVV10's least direct gap, at Γ, is allowed: its Kane energy 2|p|²/m is 2.36 eV, as a mean over polarisations. Several states lie at each end, and the Kane energy is summed over those at one end.", "Up to 9 eV, the mean ε₂, smoothed by 0.1 eV, has peaks of 5.1 at 5.4 eV, 4.0 at 6.2 eV, 4.4 at 7.1 eV and 5.6 at 8.5 eV.", "The index rises by 0.3162 from 656 to 486 nm, for an Abbe number of 4.3, which doesn't count, since the crystal absorbs at or near those wavelengths.", "Sunlight (AM1.5G) offers 6.8 mA/cm² above the band gap of 2.45 eV, of which a film 500 nm thick on a mirror, with no reflection at its front, absorbs 6.7. With only the radiative loss of a perfect absorber with that gap, a film's efficiency would be 13.2%.", "Spin–orbit coupling, which is left out, narrows the least direct gap by 0.18 eV, and may move the onsets by as much."]}, "run_times": {"this_property": ["HSE06 single point with band energies (7 atoms, 54 k-points, bands at 1 k-point): 13 s on 16 vCPUs (Intel Xeon).", "r²SCAN+rVV10 single point with independent-particle optics (7 atoms, 5×5×5 k-mesh, 88 bands, k·p interpolation between the k-points): 29 s on 4 vCPUs (Intel Xeon).", "r²SCAN+rVV10 single point with independent-particle optics (7 atoms, 5×5×5 k-mesh, 1 k-point for the optics, 30 empty bands): 15 s on 4 vCPUs (Intel Xeon).", "Together these used 6.4 vCPU-minutes."]}}